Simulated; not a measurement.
{"formula": "GaAlAs2", "space_group": "I-42d", "property": "Seebeck coefficient against doping and temperature", "of": {"carriers": "holes"}, "method": {"name": "Boltzmann equation at a constant relaxation time, on r²SCAN's bands with spin–orbit coupling", "program": "The DFT code and BoltzTraP2 26.3.1"}, "notes": ["BoltzTraP2 interpolated the bands from 356 k-points that symmetry leaves distinct, and misses further points near the edges by about 2 meV.", "Each mass is that of one parabolic band with as many holes and the same conductivity or Seebeck coefficient.", "The values without an axis are for grains of all orientations side by side.", "While one sign of carrier conducts, the coefficient depends on how the relaxation time changes with energy, and not on its length. The second set of values has scattering in proportion to the density of states, which in doped crystals missed measurements by more, nearly always falling short, and sometimes had the wrong sign.", "Doping only moves the Fermi level in the static crystal's bands, which is crude at 10²¹ per cm³. Phonon drag and polarons are left out, and whether the crystal can be so doped or so heated isn't calculated.", "The remaining notes are on the crystal's structure and ground state.", "The gap in r²SCAN is typically 20 to 30% too narrow, by our tests."], "caution": "Some of these results are doubtful; see the notes after them.", "values": {"net_doping_per_cm3": [1e+18, 1e+19, 1e+20, 1e+21], "seebeck_coefficient_microvolt_per_K": {"300 K": [467, 274, 116, 46], "600 K": [581, 385, 204, 87], "900 K": [654, 457, 268, 121]}, "seebeck_coefficient_with_scattering_by_density_of_states_microvolt_per_K": {"300 K": [398, 209, 64, 25], "600 K": [501, 305, 131, 47], "900 K": [567, 370, 186, 69]}, "seebeck_coefficient_by_axis_microvolt_per_K": {"a": {"300 K": [467, 274, 116, 47], "600 K": [581, 384, 204, 87], "900 K": [655, 457, 269, 121]}, "c": {"300 K": [467, 274, 117, 45], "600 K": [582, 385, 205, 85], "900 K": [654, 456, 268, 120]}}, "conductivity_over_relaxation_time_1e18_per_ohm_m_s": {"300 K": [0.058, 0.57, 5.3, 46], "600 K": [0.053, 0.53, 5.1, 47], "900 K": [0.05, 0.5, 4.9, 47]}, "conductivity_over_relaxation_time_by_axis_1e18_per_ohm_m_s": {"a": {"300 K": [0.058, 0.57, 5.3, 46], "600 K": [0.053, 0.52, 5.1, 47], "900 K": [0.05, 0.5, 4.9, 47]}, "c": {"300 K": [0.058, 0.57, 5.3, 46], "600 K": [0.053, 0.53, 5.1, 47], "900 K": [0.05, 0.5, 4.9, 46]}}, "undoped_seebeck_coefficient_microvolt_per_K": {"900 K": -268}, "undoped_seebeck_coefficient_with_scattering_by_density_of_states_microvolt_per_K": {"900 K": 11}, "undoped_seebeck_coefficient_by_axis_microvolt_per_K": {"a": {"900 K": -284}, "c": {"900 K": -234}}, "undoped_conductivity_over_relaxation_time_1e18_per_ohm_m_s": {"900 K": 0.00034}, "undoped_conductivity_over_relaxation_time_by_axis_1e18_per_ohm_m_s": {"a": {"900 K": 0.00035}, "c": {"900 K": 0.00034}}, "undoped_carriers_of_each_sign_per_cm3": {"900 K": 2700000000000000.0}, "fermi_level_below_the_valence_band_top_eV": {"300 K": [-0.07, -0.01, 0.09, 0.32], "600 K": [-0.21, -0.09, 0.05, 0.31], "900 K": [-0.37, -0.19, 0.0, 0.29]}, "conductivity_mass_in_electron_masses": {"300 K": [0.49, 0.49, 0.53, 0.61], "600 K": [0.53, 0.54, 0.55, 0.6], "900 K": [0.56, 0.56, 0.57, 0.6]}, "seebeck_mass_in_electron_masses": {"300 K": [0.81, 0.83, 0.94, 1.6], "600 K": [0.99, 0.99, 1.1, 1.5], "900 K": [1.2, 1.2, 1.2, 1.5]}, "highest_power_factor_over_relaxation_time_1e10_W_per_m_K2_s": {"300 K": 9.9, "600 K": 35, "900 K": 68}, "doping_at_that_power_factor_per_cm3": {"300 K": 1e+21, "600 K": 1e+21, "900 K": 1e+21}, "seebeck_coefficient_at_that_power_factor_microvolt_per_K": {"300 K": 46, "600 K": 87, "900 K": 121}, "with_a_coefficient_of_at_least_100_microvolt_per_K": {"highest_power_factor_over_relaxation_time_1e10_W_per_m_K2_s": {"300 K": 7.4, "600 K": 33}, "doping_at_that_power_factor_per_cm3": {"300 K": 1e+20, "600 K": 7e+20}, "seebeck_coefficient_at_that_power_factor_microvolt_per_K": {"300 K": 102, "600 K": 100}}, "gap_of_these_bands_eV": 1.7}, "structure": {"cell": {"a": 5.672, "c": 11.349}, "sites": [["Ga", "4a", 0, 0, 0], ["Al", "4b", 0, 0, 0.5], ["As", "8d", 0.2501, 0.25, 0.125]], "relaxed_in": "r²SCAN", "starting_structure": "a calculated one from the Alexandria database"}, "ground_state": {"method": "r²SCAN", "program": "dft", "energy_above_hull_meV_per_atom": 4, "magnetic_order": "none"}, "notes_on_the_results": {"notes": ["The bands have a gap of 1.70 eV, against a gap of 1.79 eV without spin–orbit coupling.", "Within 0.3 eV of their top, the valence bands have maxima at Γ (one valley, shared by 2 bands).", "The undoped values hang on the gap, and the coefficient above all on the assumption that electrons and holes have the same relaxation time. At 900 K the two sets disagree even in its sign, so the bands alone don't settle it. At 900 K they hold only for a perfect crystal, since a real one's defects can outnumber so few carriers. At 900 K the coefficient can be tens of μV/K off, since the sums count no state over 18 kT from the Fermi level. At 300 and 600 K the gap is too wide for the sums to give them.", "The highest power factor is sought among the dopings of 10¹⁷ to 10²¹ per cm³ that give the coefficient the carriers' own sign, and leave the Fermi level within 0.5 eV of the gap. At 300, 600 and 900 K it is still rising at one of those limits. At 300 and 600 K its coefficient is under 100 μV/K in size, so the carriers' own conduction of heat would leave a poor thermoelectric."], "on_the_method": {"known_error": "In our only tests with gaps over 1 eV in r²SCAN, on three oxides and TiCoSb, whose gaps reach 2.2 eV, it fell short of all 14 measured coefficients, typically by a third."}}, "run_times": {"this_property": ["r²SCAN+SOC single point with band energies, 4 runs (8 atoms, 75 k-points): from 10 s (bands at 38 k-points) to 38 s (bands at 204 k-points) on 16 vCPUs (AMD EPYC), summing to 93 s.", "BoltzTraP2, band interpolation and Boltzmann transport (8 atoms, 22 bands, 356 irreducible k-points): 14 s on 4 vCPUs (AMD EPYC).", "BoltzTraP2, band interpolation and search for valleys (8 atoms, 22 bands, 356 irreducible k-points): 17 s on 4 vCPUs (AMD EPYC).", "Together these used 27 vCPU-minutes."]}}